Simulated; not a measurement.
{"formula": "Ba3LaRh2O9", "space_group": "P-3m1", "property": "plasma frequency and Fermi velocity", "method": {"name": "r²SCAN", "program": "The DFT code and BoltzTraP2 26.3.1", "known_error": "In our tests on 28 metals, its plasma frequencies missed the measured ones by 13% in the median and were mostly too high, most of all in the magnets Fe and FeSn, at 1.7 and 2.6 times the measured."}, "notes": ["BoltzTraP2 interpolated the bands from 724 irreducible k-points. The sums over the Fermi surface are at 300 K, without spin–orbit coupling. The plasma frequency is Drude's, unscreened. All electrons are taken to have one mean free path λ, which isn't calculated. Correlations that make electrons heavier are left out.", "These are the figures of the magnetic order that is given, and can change much with that order.", "The remaining notes are on the crystal's structure and ground state.", "Without a U, r²SCAN can turn an insulating oxide or halide with moments into a metal.", "r²SCAN can give a metal moments that are too large, or that the real one lacks, and can choose the wrong order."], "caution": "The crystal's structure or ground state is in some doubt; see the notes after the results.", "values": {"plasma_frequency_eV": 1.2, "rms_fermi_velocity_1e5_m_per_s": 1.55, "resistivity_times_mean_free_path_1e-16_ohm_m2": 58.4, "lowest_plasma_frequency_eV": 0.96, "highest_plasma_frequency_eV": 1.3, "resistivity_times_mean_free_path_along_best_axis_1e-16_ohm_m2": 53.4, "resistivity_times_mean_free_path_along_worst_axis_1e-16_ohm_m2": 71.9, "spin_polarisation_of_current_percent": -100}, "structure": {"cell": {"a": 5.872, "c": 7.363}, "sites": [["Ba", "1a", 0, 0, 0], ["Ba", "2d", "1/3", "2/3", 0.31], ["La", "1b", 0, 0, 0.5], ["Rh", "2d", "1/3", "2/3", 0.8473], ["O", "3e", 0.5, 0, 0], ["O", "6i", 0.1801, 0.8199, 0.6921]], "relaxed_in": "r²SCAN", "starting_structure": "a calculated one from the Alexandria database"}, "ground_state": {"method": "r²SCAN", "program": "dft", "energy_above_hull_meV_per_atom": 8, "magnetic_order": "ferromagnetic"}, "notes_on_the_results": {"notes": ["The plasma frequency is 1.30 eV in the ab plane and 0.96 along c, with a root mean square of 1.20.", "The resistivity times λ is 53.4 × 10⁻¹⁶ Ω m² in the ab plane and 71.9 along c, with a harmonic mean of 58.4.", "The mean plasma frequency is 0.00 eV for the majority spin and 1.20 eV for the minority spin, which add in squares. In these sums the two spins have 0.00 and 0.33 states per eV and atom. With one relaxation time, the current's spin polarisation is 100%, in favour of the minority spin.", "The remaining notes are on the crystal's structure and ground state.", "The Rh ions lie on a symmetry axis and, by a rough count from the net moment, may have their d level partly filled. Uniform strains that split it led to no clearly lower state, but no run started from a Jahn–Teller distortion that alternates from ion to ion. So r²SCAN could have missed a gap that needs such a distortion, or an order of the orbitals or charges.", "The ground state leaves out spin–orbit coupling, which is strong on Rh, and can change or remove the moments, and with them the order and any gap."]}, "run_times": {"this_property": ["r²SCAN single point with band energies, 8 runs (15 atoms, 576 k-points, spin-polarised): from 20 s (bands at 362 k-points) to 40 s (bands at 320 k-points) on 16 vCPUs (AMD EPYC), summing to 4.2 min.", "BoltzTraP2, band interpolation and Boltzmann transport, 4 runs (15 atoms, 8 bands): from 5 s (55 irreducible k-points) to 6 s (724 irreducible k-points) on 4 vCPUs (AMD EPYC), summing to 21 s.", "Together these used 68 vCPU-minutes."]}}